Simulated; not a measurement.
{"formula": "Sr2Pt3In5", "space_group": "Cmc2_1", "property": "Bader charges", "method": {"name": "r²SCAN, with Bader's analysis of the density", "program": "our DFT code", "known_error": "In our tests on over 100 crystals, our DFT code's and VASP's mean charges of an element differed by 0.01 e in the median, and by about 0.3 e at most, in perchlorates, where our DFT code's match a calculation with all the electrons."}, "notes": ["Sites are numbered by element in the order of the structure's list, and are given only where an element's atoms differ by 0.05 e or more.", "A Bader charge is not an oxidation state: in a salt it's usually smaller, and in an alloy it also counts how the atoms share the space.", "Our own script averages the atoms' charges, and gives any maximum of the density on a bond between two like atoms of a non-metal or metalloid to those atoms.", "Electrons between the atoms, as in an electride, count as an atom's unless the density has a maximum there.", "The values leave out spin–orbit coupling."], "values": {"mean_charges_e": {"Sr": 1.36, "Pt": -1.45, "In": 0.32}, "charges_of_unlike_sites_e": {"In1": 0.24, "In2": 0.41, "In3": 0.22, "In4": 0.45, "In5": 0.29}, "mean_basin_volumes_Å3": {"Sr": 18.2, "Pt": 28.1, "In": 22.0}}, "structure": {"cell": {"a": 4.615, "b": 26.828, "c": 7.455}, "sites": [["Sr", "4a", 0, 0.0229, 0], ["Sr", "4a", 0, 0.3247, 0.067], ["Pt", "4a", 0, 0.1093, 0.7513], ["Pt", "4a", 0, 0.2719, 0.5783], ["Pt", "4a", 0, 0.4505, 0.7899], ["In", "4a", 0, 0.0996, 0.3721], ["In", "4a", 0, 0.2065, 0.8747], ["In", "4a", 0, 0.21, 0.2752], ["In", "4a", 0, 0.3743, 0.5211], ["In", "4a", 0, 0.4478, 0.1716]], "relaxed_in": "r²SCAN", "starting_structure": "a calculated one from the Alexandria database"}, "ground_state": {"method": "r²SCAN", "program": "our DFT code", "energy_above_hull_meV_per_atom": 35, "magnetic_order": "none"}, "run_times": {"this_property": ["Our DFT code, r²SCAN single point with Bader charges (20 atoms, 288 k-points): 49 s on 16 vCPUs (AMD EPYC)."]}}